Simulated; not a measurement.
{"formula": "HfCo3Al2", "space_group": "P-3m1", "property": "magnetic ground state among collinear orders", "method": {"name": "r²SCAN", "program": "dft", "known_error": "On metals of V to Ni other than oxides and halides in our tests, it told rightly whether a magnet has a net moment or is an antiferromagnet in 82 of 96, made strong magnets' net moments 14% too large on average, and gave moments to 13 of 22 that have no magnetic order. Its competing phases and elements may have used any of our builds. Put on one zero, their energies agreed within 0.13 meV per atom in nine of ten, but about one magnetic run in fifty ended in another state."}, "notes": ["The moments are spins alone, and a site's is that within a sphere whose radius is about 0.4 of its atom's shortest bond.", "A label such as Co1 counts that element's sites, in the structure's order.", "The values with spin–orbit coupling rest on a further run, with no atom moved and the spins started along c. All the others leave it out.", "r²SCAN puts the magnetic metals Cr, Fe and Co too low in energy beside many of their compounds, so one that has been made can seem unstable, most of all where that element is among its competing phases.", "Plain r²SCAN's moments in the antiferromagnetic metals that we tested were about right where the measured ones are large, but 1 to 2 μB too high where those are about 2 μB or less. Plain r²SCAN also gives moments, small or large, to many metals that have no magnetic order."], "caution": "Some of these results are doubtful; see the notes after them.", "structure": {"cell": {"a": 4.181, "c": 10.267}, "sites": [["Hf", "2d", "1/3", "2/3", 0.1707], ["Co", "2c", 0, 0, 0.2593], ["Co", "2d", "1/3", "2/3", 0.4214], ["Co", "2d", "1/3", "2/3", 0.9154], ["Al", "1a", 0, 0, 0], ["Al", "1b", 0, 0, 0.5], ["Al", "2d", "1/3", "2/3", 0.659]], "relaxed_in": "r²SCAN", "starting_structure": "a calculated one from the Alexandria database"}, "values": {"magnetic_order": "antiferromagnetic", "kind_of_order_is_decided_in_this_method": true, "net_moment_μB_per_formula_unit": 0.0, "site_moments_μB": {"Co1": [0.98, -0.98], "Co2": [0.86, -0.86], "Co3": [1.07, -1.07]}, "with_spin_orbit": {"sizes_of_spin_moments_μB": {"Co": {"from": 0.86, "to": 1.07}}}, "without_it_on_the_same_k_points": {"sizes_of_spin_moments_μB": {"Co": {"from": 0.86, "to": 1.07}}}, "list_of_orders": [{"order": "the ground state's order (spins opposed in 1/3 of the Co2–Co2 pairs at 2.88 Å and 1/3 of the Co3–Co3 pairs at 2.98 Å)", "energy_meV_per_magnetic_atom": -17.6}, {"order": "spins opposed in all of the Co2–Co2 pairs at 2.88 Å and none of the Co3–Co3 pairs at 2.98 Å (0.5 to 1.0 μB on Co)", "energy_meV_per_magnetic_atom": -1.5}, {"order": "parallel spins (0.7 to 1.0 μB on only 2/3 of the Co)", "energy_meV_per_magnetic_atom": 0}]}, "ground_state": {"method": "r²SCAN", "program": "dft", "energy_above_hull_meV_per_atom": 40}, "notes_on_the_results": {"notes": ["By their coarse meshes of k-points, the list's energies can be several meV off.", "Spins are opposed in 1/3 of the Co2–Co2 pairs at 2.90 Å and in 1/3 of the Co1–Co2 pairs at 2.93 Å. The spins form alternating (012) layers, 3.0 Å apart.", "This is the lowest state found from 19 collinear starts. The list's distances and energies, per Co, are from rougher runs with fewer k-points, on the structure relaxed from parallel spins. With the two compared states relaxed and with the full k-points, this state lies 31 meV per Co below parallel spins. The list leaves out further states, from +2.9 up.", "In its magnetic order, a distortion strains the crystal by up to 2.0% and shifts atoms by up to 0.02 Å, which is averaged out in the structure that is given."]}}